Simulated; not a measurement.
{"formula": "Co2S3", "space_group": "Pbcn", "property": "relaxed structure and formation energy", "method": {"name": "r²SCAN", "program": "dft", "known_error": "On compounds other than oxides and halides in our tests, it missed measured formation enthalpies by 0.06 eV per atom and volumes by 1.6% on average. Its competing phases and elements may have used any of our builds. Put on one zero, their energies agreed within 0.13 meV per atom in nine of ten, but about one magnetic run in fifty ended in another state."}, "notes": ["A learned potential took the relaxation's first steps, and DFT finished it. No distortion of lower symmetry was looked for, except any that an order of spins or orbitals brings, so the crystal may be unstable against one.", "The hull is built from a list of measured and predicted phases of these elements, in the same method. Most of those were relaxed by a learned potential and then loosely by DFT, which in a few left the potential's cell as it was.", "In our tests the cohesive energies of 22 transition metals missed by 0.4 eV per atom on average, and a compound carries its elements' errors in proportion.", "A label such as S1 counts that element's sites, in the structure's order."], "caution": "Some of these results are doubtful; see the notes after them.", "values": {"formation_energy_eV_per_atom": -0.471, "energy_above_hull_meV_per_atom": 46, "cohesive_energy_eV_per_atom": 4.13, "band_gap_eV": 0.07, "gap_is_direct": true, "least_direct_gap_eV": 0.07, "density_g_per_cm3": 5.26, "volume_Å3_per_atom": 13.51, "magnetic_order": "none", "dimensions_of_bonding": 3, "is_polar": false, "nearest_neighbours_Å": {"Co–S": 2.19}, "neighbours": {"Co": "6 S at 2.19 to 2.29 Å [CoS₆ octahedron, angles 79 to 108°]", "S1": "4 Co (2 at 2.19 and 2 at 2.29 Å)", "S2": "4 Co (1 at 2.23, 2 at 2.27 and 1 at 2.29 Å)"}, "shortest_distances_of_other_pairs_Å": {"Co–Co": 3.04}, "lowest_mixture_of_other_formulas": [{"formula": "Co3S4", "space_group": "Fd-3m", "share_of_atoms": 0.7, "formation_energy_eV_per_atom": -0.541, "structure_is_from": "the Materials Project"}, {"formula": "CoS2", "space_group": "Pa-3", "share_of_atoms": 0.3, "formation_energy_eV_per_atom": -0.46, "structure_is_from": "the Materials Project"}], "energy_above_that_mixture_meV_per_atom": 46}, "measured": ["Measured on Co2S3 (cubic): density 4.8 g/cm³ (298 K).", "Measured on Co2S3 (phase not stated): formation enthalpy -51 kcal/mol, or -0.442 eV/atom (298 K).", "Measured on Co2S3 (phase not stated): formation enthalpy -213.5 kJ/mol (298 K)."], "structure": {"cell": {"a": 8.127, "b": 5.704, "c": 5.83}, "sites": [["Co", "8d", 0.1052, 0.2487, 0.0342], ["S", "4c", 0, 0.5482, 0.25], ["S", "8d", 0.1524, 0.1099, 0.3967]], "relaxed_in": "r²SCAN", "before_relaxation": {"source": "a calculated one from the Open Quantum Materials Database", "space_group": "Pbcn", "cell": {"a": 8.108, "b": 5.716, "c": 5.82}, "sites": [["Co", "8d", 0.1071, 0.2482, 0.0319], ["S", "4c", 0, 0.546, 0.25], ["S", "8d", 0.1526, 0.1101, 0.396]]}}, "notes_on_the_results": {"notes": ["With a gap as narrow as this crystal's, r²SCAN can put the wrong valley lowest, as it does in Ge.", "Through its 6 S, Co shares a face with 1 Co, edges with 2 Co, and corners with 11 Co (Co–S–Co 110 to 132°).", "The formation energy is relative to ferromagnetic fcc Co (lower in r²SCAN than its usual form) and orthorhombic S₈.", "Another structure of this formula, one from the Materials Project in space group R-3c, lies 22 meV per atom below the crystal. That structure has a formation energy of −0.493 eV per atom and 13.9 Å³ per atom, and is listed with 10 atoms in its primitive cell. On its own mesh of k-points, that structure's gap is 0.1 eV in r²SCAN (a full calculation, which looks between those k-points, may find it up to 1 eV narrower, or closed).", "The relaxed crystal is itself among the listed phases, one built by analogy with a form of Rh₂S₃.", "No lower state came from starting with parallel or opposed spins.", "The band gap is direct, at Γ.", "In r²SCAN, a gap as narrow as this crystal's is often half the real one, or less."]}, "run_times": {"relaxation_and_ground_state": ["The learned potential PET-OMat, first guess at the structure, which DFT may not use (20 atoms): 10 s on 4 vCPUs (AMD EPYC).", "r²SCAN single point, 2 runs (20 atoms): 21 s (108 k-points, light settings) and 22 s (36 k-points, spin-polarised) on 4 vCPUs (AMD EPYC).", "r²SCAN single point, 14 runs (20 atoms): from 10 s to 20 s (both of those: 96 k-points, spin-polarised, light settings) on 16 vCPUs (AMD EPYC), summing to 3.7 min.", "r²SCAN relaxation (20 atoms, 150 k-points, 5 steps): 17 s on 16 vCPUs (AMD EPYC).", "r²SCAN single point with band energies, 2 runs (20 atoms, 200 k-points): 10 s (bands at 11 k-points) and 19 s (bands at 148 k-points) on 16 vCPUs (AMD EPYC).", "Together these used 76 vCPU-minutes."]}}